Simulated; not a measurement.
{"formula": "Ce2O3", "space_group": "P-3m1", "property": "relaxed structure and ground state", "method": {"name": "optB88-vdW", "program": "VASP 6.6.1", "in_general": "The crystal is relaxed with density functional theory in VASP, a plane-wave PAW code, using optB88-vdW, a nonlocal van der Waals functional, with spin. DFT starts from a learned potential's guess (PET-MAD or PET-OMat) where that lies near the starting structure, and from the starting structure too where the guess goes far. A few collinear magnetic orders are tried wherever a moment survives, and the relaxation keeps the starting symmetry unless such an order lowers it. All this is at 0 K, for perfectly ordered crystals, without zero-point energy, spin–orbit coupling or a Hubbard U. VASP gives the energies, forces and stresses, and our own optimiser moves the atoms and the cell, with the stress corrected for the finite cutoff.", "caveats": ["A partly filled f shell can have several states, which VASP didn't search, so this one may not be the lowest. We haven't tested this functional against measurements on such crystals.", "The ground state's runs didn't search the filling of the open d or f shell, so a state of lower energy, perhaps with a gap, may have been missed.", "A structure of 1926 has it in P321. This is the accepted one, in P-3m1."]}, "notes": ["Ce's 4f electrons are in the valence. Functionals often place such levels poorly, and we haven't tested optB88-vdW on them.", "A partly filled f shell can have several states, which VASP didn't search, so this one may not be the lowest. We haven't tested this functional against measurements on such crystals."], "values": {"volume_Å3_per_atom": 15.41, "density_g_per_cm3": 7.08, "formation_energy_eV_per_atom": -3.564, "band_gap_eV": 0.0, "magnetic_order": "ferromagnetic", "net_spin_moment_μB_per_formula_unit": 2.0, "largest_atomic_spin_moment_μB": 0.83}, "structure": {"cell": {"a": 3.842, "c": 6.027}, "sites": [["Ce", "2d", "1/3", "2/3", 0.2436], ["O", "1a", 0, 0, 0], ["O", "2d", "1/3", "2/3", 0.6445]], "relaxed_in": "optB88-vdW", "starting_structure": "a calculated one from the Materials Project", "before_relaxation": {"space_group": "P-3m1", "cell": {"a": 3.871, "c": 5.896}, "sites": [["Ce", "2d", "1/3", "2/3", 0.2387], ["O", "1a", 0, 0, 0], ["O", "2d", "1/3", "2/3", 0.6489]]}}, "notes_on_the_results": {"notes": ["Relaxed Ce₂O₃: space group P-3m1, 5 atoms in the primitive cell, 15.41 Å³ per atom, 7.08 g/cm³", "Neighbours: Ce has 7 O (3 at 2.32, 1 at 2.42 and 3 at 2.66 Å). O1 has 6 Ce at 2.66 Å. O2 has 4 Ce (3 at 2.32 and 1 at 2.42 Å). The shortest Ce–Ce distance is 3.68 Å.", "Formation energy: −3.564 eV per atom, from fcc Ce (space group Fm-3m) and O₂ molecules.", "Magnetism: ferromagnetic, with a net moment of 2.00 μB per formula unit (μ₀M = 0.303 T). The pairs that O bridges at over 140° are Ce–O–Ce at 5.32 Å (180°). The moments within atomic spheres, whose radii are about 0.4 of each atom's shortest bond and so grow with it, are Ce 0.83, O1 −0.03 μB.", "This is the lowest state found from 13 collinear starts. On the structure relaxed from parallel spins, rougher runs with fewer k-points give the states these energies in meV per Ce, by the share of Ce–Ce pairs that are opposed: parallel, 0; none at 3.68 Å, all at 3.80 Å and none at 5.32 Å, +28; 2/3 at 3.68 Å, 2/3 at 3.80 Å and none at 5.32 Å, +49; all at 3.68 Å, all at 3.80 Å and all at 5.32 Å, +49. With each relaxed and with the full k-points, the best other state lies 26 meV per Ce higher. The list leaves out further states, from +53 up.", "Band gap (optB88-vdW): none, so it is a metal. The density of states at the Fermi level, averaged over about 0.1 eV, is 2.14 per eV per atom. Its spin polarisation is 100%, in favour of the majority spin. It is a half-metal: the minority spin has a gap of 3.76 eV, with the Fermi level 3.42 eV above the gap's lower edge."]}, "run_times": {"this_calculation": ["VASP, optB88-vdW single point, 19 runs: from 21 s (5 atoms, 240 k-points, light settings) to 34 min (10 atoms, 144 k-points, spin-polarised, light settings) on 16 vCPUs, summing to 67 min.", "The learned potential PET-OMat, finite-difference Hessian to precondition DFT's relaxation, 2 runs: 9 s (5 atoms) and 9 s (10 atoms) on 4 vCPUs (Intel Xeon).", "VASP, optB88-vdW relaxation, 2 runs (spin-polarised, 4 steps): 4.9 min (5 atoms, 288 k-points) and 9.2 min (10 atoms, 144 k-points) on 16 vCPUs (Intel Xeon).", "VASP, optB88-vdW single point with band energies (5 atoms, 800 k-points, bands at 255 k-points, spin-polarised): 2.4 min on 16 vCPUs (AMD EPYC).", "Together these used 22 vCPU-hours."]}}